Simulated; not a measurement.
{"formula": "Ti4Fe3Co", "space_group": "Pmmm", "property": "orbital make-up of the electronic states", "method": {"name": "r²SCAN, with Löwdin's projections of the states", "program": "our DFT code", "known_error": "In our tests on 61 crystals, our DFT code and VASP agreed within 0.05 eV on a centre and 1 point on a share nine times in ten, but another choice of orbitals often changes a share by 10 to 60% of itself, and typically moves a centre by 0.1 eV, or by 0.3 for an early metal's d and 0.7 for a metal's p."}, "notes": ["Our DFT code projects the states on free atoms' orbitals, made orthogonal by Löwdin's method, and our own script averages over energy, so counts and shares are approximate.", "A shell's centre is the mean energy of the middle 80% of its filled states, over all its element's atoms, and its marks are the means around their 10% and 90% points. Its count includes its share of the bonds, so a formally empty shell has one too.", "Energies are from the Fermi level, and states are counted down to −12 eV, or −17 for Ti 3d. A shell may have gaps between its marks, so its centre is a mean and needn't be a level. Weight in a distant band can pull a mark far out, and the centre too.", "Densities of states are of both spins, and are converged to about 5%, except beside narrow peaks and in dips. Those at the Fermi level are averaged over about 0.1 eV, so beside a steep edge they take in its tail.", "The rest of the states lies in shells that aren't named, such as most elements' outer s, or in no orbital, as between the atoms. Most metals' empty p shells aren't projected on, so their neighbours' counts and shares take in part of that weight.", "The remaining notes are on the crystal's structure and ground state.", "r²SCAN puts the magnetic metals Cr, Fe and Co too low in energy beside many of their compounds, so one that has been made can seem unstable, most of all where that element is among its competing phases.", "r²SCAN can give a metal moments that are too large, or that the real one lacks, and can choose the wrong order."], "values": {"filled_shells": {"Ti 3d": {"electrons_per_atom": 2.9, "centre_eV": -2.19, "lower_mark_eV": -3.8, "upper_mark_eV": -0.8}, "Fe 3d": {"electrons_per_atom": 7.0, "centre_eV": -1.88, "lower_mark_eV": -3.3, "upper_mark_eV": -0.7}, "Co 3d": {"electrons_per_atom": 7.8, "centre_eV": -2.48, "lower_mark_eV": -3.8, "upper_mark_eV": -1.2}}, "states_at_the_fermi_level_per_eV_per_atom": 0.44, "mean_states_per_eV_per_atom_in_ranges_from_the_fermi_level": {"−1.5 to 0 eV": 1.13, "−0.3 to 0 eV": 0.54, "0 to 0.3 eV": 0.48, "0 to 1.5 eV": 0.94}, "shares_at_the_fermi_level_percent": {"Fe 3d": 35, "Ti 3d": 34, "Co 3d": 7, "the rest": 24}, "states_at_the_fermi_level_per_eV_per_atom_of_its_element": {"Ti 3d": 0.3, "Fe 3d": 0.42, "Co 3d": 0.25}}, "structure": {"cell": {"a": 2.959, "b": 4.207, "c": 8.403}, "sites": [["Ti", "1a", 0, 0, 0], ["Ti", "1c", 0, 0, 0.5], ["Ti", "2r", 0, 0.5, 0.2473], ["Fe", "1f", 0.5, 0.5, 0], ["Fe", "2s", 0.5, 0, 0.251], ["Co", "1h", 0.5, 0.5, 0.5]], "relaxed_in": "r²SCAN", "starting_structure": "a calculated one from the Alexandria database"}, "ground_state": {"method": "r²SCAN", "program": "our DFT code", "energy_above_hull_meV_per_atom": 9, "magnetic_order": "ferrimagnetic"}, "notes_on_the_results": {"notes": ["Within 1.5 eV of the Fermi level the density of states, per eV and atom and averaged over about 0.1 eV, is highest (2.12) at the lower end of that range. Within 1.5 eV of the Fermi level it is lowest (0.44) at the Fermi level."]}, "run_times": {"this_property": ["Our DFT code, r²SCAN single point with density of states (8 atoms, 540 k-points, 2,816-point k-mesh for the density of states, spin-polarised): 97 s on 16 vCPUs (Intel Xeon)."]}}